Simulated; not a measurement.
{"formula": "NaNiPS4", "space_group": "I4/mcm", "property": "relaxed structure and formation energy", "method": {"name": "r²SCAN", "program": "dft", "known_error": "On compounds other than oxides and halides in our tests, it missed measured formation enthalpies by 0.06 eV per atom and volumes by 1.6% on average. Its competing phases and elements may have used any of our builds. Put on one zero, their energies agreed within 0.13 meV per atom in nine of ten, but about one magnetic run in fifty ended in another state."}, "notes": ["A learned potential took the relaxation's first steps, and DFT finished it. No distortion of lower symmetry was looked for, except any that an order of spins or orbitals brings, so the crystal may be unstable against one.", "The hull is built from a list of measured and predicted phases of these elements, in the same method. Most of those were relaxed by a learned potential and then loosely by DFT, which in a few left the potential's cell as it was.", "In our tests the cohesive energies of 22 transition metals missed by 0.4 eV per atom on average, and a compound carries its elements' errors in proportion.", "Our list of phases has no other structure of this formula, so none was compared."], "structure": {"cell": {"a": 7.324, "c": 11.822}, "sites": [["Na", "4a", 0, 0, 0.25], ["Ni", "4d", 0, 0.5, 0], ["P", "4b", 0, 0.5, 0.25], ["S", "16l", 0.1474, 0.6474, 0.1346]], "relaxed_in": "r²SCAN", "before_relaxation": {"source": "a calculated one, made by putting other elements into a structure from the Materials Project or the Crystallography Open Database and relaxing it with the learned potential PET-OMat", "space_group": "I4/mcm", "cell": {"a": 7.376, "c": 11.912}, "sites": [["Na", "4a", 0, 0, 0.25], ["Ni", "4d", 0, 0.5, 0], ["P", "4b", 0, 0.5, 0.25], ["S", "16l", 0.1466, 0.6466, 0.1344]]}}, "values": {"formation_energy_eV_per_atom": -0.66, "energy_above_hull_meV_per_atom": 15, "cohesive_energy_eV_per_atom": 3.65, "band_gap_eV": 1.01, "gap_is_direct": false, "least_direct_gap_eV": 1.16, "density_g_per_cm3": 2.52, "volume_Å3_per_atom": 22.65, "magnetic_order": "none", "dimensions_of_bonding": 3, "is_polar": false, "nearest_neighbours_Å": {"P–S": 2.05, "Ni–S": 2.21, "Na–S": 3.11}, "neighbours": {"Na": "8 S at 3.11 Å", "Ni": "4 S at 2.21 Å [NiS₄ square]", "P": "4 S at 2.05 Å", "S": "1 P at 2.05 Å, 1 Ni at 2.21 Å (P–S–Ni 88°) and 2 Na at 3.11 Å"}, "lowest_mixture_of_other_formulas": [{"formula": "Na4P2S6", "space_group": "C2/m", "share_of_atoms": 0.429, "formation_energy_eV_per_atom": -1.012, "structure_is_from": "the Materials Project"}, {"formula": "NiPS3", "space_group": "C2/m", "share_of_atoms": 0.357, "formation_energy_eV_per_atom": -0.42, "structure_is_from": "the Materials Project"}, {"formula": "NiS2", "space_group": "Pa-3", "share_of_atoms": 0.214, "formation_energy_eV_per_atom": -0.429, "structure_is_from": "the Materials Project"}], "energy_above_that_mixture_meV_per_atom": 15}, "notes_on_the_results": {"notes": ["Through its 8 S, Na shares edges with 4 Na and 4 P, and corners with 8 Ni. Through its 4 S, Ni shares edges with 2 P, and corners with 8 Na. Through its 4 S, P shares edges with 4 Na and 2 Ni.", "The formation energy is relative to bcc Na, ferromagnetic fcc Ni, black P (measured enthalpies usually start from red P or else from white P, which lies higher) and orthorhombic S₈.", "The relaxed crystal is itself among the listed phases, one from OQMD.", "No moments survive from a start with parallel spins.", "The band gap is indirect, from the zone-boundary point k = (0, 0, 1) to the zone-boundary point k = (0.5, 0.5, 0). The least direct gap lies at the zone-boundary point k = (0.5, 0.5, 0). Here k is in the reciprocal axes of the conventional cell.", "At its size, the gap in r²SCAN is typically 20 to 40% too narrow, by our tests, and can be under half the real one."]}, "run_times": {"relaxation_and_ground_state": ["The learned potential PET-OMat, first guess at the structure, which DFT may not use (14 atoms): 7 s on 4 vCPUs (Intel Xeon).", "r²SCAN single point, 2 runs (14 atoms): 12 s (3×3×3 k-mesh, spin-polarised) and 14 s (5×5×5 k-mesh) on 4 vCPUs (Intel Xeon).", "r²SCAN relaxation (14 atoms, 3×3×3 k-mesh, 6 steps): 15 s on 4 vCPUs (Intel Xeon).", "r²SCAN single point with band energies, 3 runs (14 atoms, 32 k-points): from 6 s (bands at 18 k-points) to 21 s (bands at 43 k-points) on 4 vCPUs, summing to 37 s.", "Together these used 5.7 vCPU-minutes."]}}